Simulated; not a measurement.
{"property": "binding energies and charge levels of a defect pair", "host": "monoclinic HfO₂", "formula": "HfO2", "space_group": "P2_1/c", "defect": "Al on a site of Hf next to an interstitial Li", "symbol": "Al_Hf–Li_i", "method": "The defects' values and the gaps are calculated by DFT, and not measured. The main ones are the hybrid HSE06's, with PBE0's and r²SCAN's beside them where those were obtained. The program is the DFT code, a plane-wave PAW code, at 420 eV, with one mean-value k-point in each supercell. In every functional the cell is held at r²SCAN's lattice, and the host's sites and the distances between them are r²SCAN's. At each charge r²SCAN relaxed many starts in the small cell (sites, bonds made or broken, spins and random moves), and the best of those in the main cell. HSE06 then relaxed the best few at the charges that might be stable, with further starts where a carrier might settle on one atom. PBE0, whose gap is wider, relaxed HSE06's lowest states again. Charged cells have Kumagai and Oba's correction (Phys. Rev. B 89, 195205), by our own code, with the static permittivity. Band edges are the perfect crystal's in the same functional, a hybrid's from a coarse mesh plus r²SCAN's change to a fine one, and they aren't shifted to the measured gap. As a check of the size, r²SCAN's lowest structures were relaxed again in the large cell. There is no spin–orbit coupling, dispersion term or vibrational energy. Each run's spin is collinear and fixed. Open shells with no net spin were tried only on dangling bonds in a covalent crystal, or where some moments had turned over by themselves. Holes on separate anions were mostly tried only with parallel spins, so their net spin is undecided.", "known_error": "Against 60 measured levels of pairs, most of them in Si and none a deep one in an oxide, this method's HSE06 missed by 0.09 eV on average and by at most 0.42, so close levels or spins may be in the wrong order, and 14 of the 60 came out metastable or at or beyond a band's edge. Against 18 measured binding energies HSE06 missed by 0.21 eV on average and by at most 0.74, nearly always binding too strongly. Other functionals' values weren't checked against measurements. Levels in wide-gap oxides and nitrides are probably less sure, since they move with the share of exact exchange. The large cell moved about 95% of r²SCAN's levels and bindings by 0.09 eV or less, though it tends to move a layered host's further. Searching 61 defects again, with three times the random moves, found a lower state in HSE06 for 5 of them, by 0.2 to 0.5 eV, and at 7 of 183 stable charges.", "definitions": "The two parts are nearest neighbours of their kinds of site, and an interstitial lies beside its partner or on an atom beside it. A binding energy is the separate parts' energy less the pair's, so it's positive where they attract. At a fixed charge the parts share it in the cheapest way that their counted states allow, which may leave a hole (h⁺) or an electron (e⁻) to the crystal. At a given Fermi level each has its own stable charge, and electrons come and go at that level. A neutral defect is the lowest of its neutral state and its charged ones with their carriers given to the crystal, at the band's edge or self-trapped. Each charge has the lowest sites, shape and spin that were found for it, so a level may join states on unlike sites. Levels are thermodynamic. Stable charges, structures and unlabelled values are HSE06's. A level at or just beyond an edge is of a localised state, and may lie inside the real gap, above all where HSE06's is too narrow. Another functional's values are for the same charges, from its own valence band, and may lie outside its own gap. They're left out where no such state was obtained in it, or its lowest isn't counted. A state isn't counted if a carrier has over 30% of its weight spread on the far half of the atoms, so shallow, hydrogen-like levels are missing, and such a donor or acceptor shows as charged across the gap. Nor is one in which the host breaks down at an extreme charge, by joining its anions with more holes than the parts bring or by further atoms leaving their sites, though most that have a milder charge's shape do count, as do most pairs with v_O at +2. Such states weren't searched in full. A state's energy is its cell's less the perfect cell's, with its electrons exchanged at the valence band's top and no reservoir for its atoms. Its nearest atoms are in Å from its middle. An atom's moment is the spin in its share of the cell, which can be a neighbour's dangling bond's. A small v is a vacancy.", "notes_with_values_in_HSE06_unless_they_name_another_method": ["Some of these results are doubtful; see the notes after them."], "band_gap_eV": {"HSE06": 5.69, "PBE0": 6.45, "r2SCAN": 4.59}, "binding_energies": {"at_fixed_charge": [{"reaction": "Al_Hf(0) + Li_i(+1) → Al_Hf–Li_i(+1)", "binding_eV": {"HSE06": 0.95, "PBE0": 0.94, "r2SCAN": 0.95, "r2SCAN_in_the_large_cell": 0.94}}, {"reaction": "Al_Hf(-1) + Li_i(+1) → Al_Hf–Li_i(0)", "binding_eV": {"HSE06": 1.16, "PBE0": 1.16, "r2SCAN": 1.12, "r2SCAN_in_the_large_cell": 1.11}}, {"reaction": "Al_Hf(-1) + Li_i(0) → Al_Hf–Li_i(-1)", "binding_eV": {"HSE06": 0.92, "PBE0": 0.92}}], "by_fermi_level_in_HSE06": [{"fermi_level": "the host's own trapped hole's", "reaction": "Al_Hf(+1) + Li_i(+1) + e⁻ → Al_Hf–Li_i(+1)", "doubt": "Undecided, since in HSE06 it would move by -0.8 eV with the rearranged states that aren't counted.", "binding_eV": {"HSE06": 0.58}}, {"fermi_level": "mid-gap", "reaction": "Al_Hf(-1) + Li_i(+1) → Al_Hf–Li_i(0)", "binding_eV": {"HSE06": 1.16}}, {"fermi_level": "the conduction band's bottom", "reaction": "Al_Hf(-1) + Li_i(-1) → Al_Hf–Li_i(-1) + e⁻", "binding_eV": {"HSE06": 0.65}}], "between_neutral_defects_in_HSE06": {"binding_eV": {"HSE06": 5.75}, "with_their_carriers_in_the_crystal": []}}, "stable_charges_in_HSE06": [1, 0, -1], "charge_transition_levels": [{"transition": "(+1/0)", "above_valence_band_eV": {"HSE06": 0.63, "PBE0": 1.01, "r2SCAN": 0.02, "r2SCAN_in_the_large_cell": 0.02}, "below_conduction_band_in_HSE06_eV": 5.06}, {"transition": "(0/-1)", "above_valence_band_eV": {"HSE06": 5.66, "PBE0": 6.07}, "below_conduction_band_in_HSE06_eV": 0.02}], "parts_alone": {"Al_Hf": {"stable_charges_in_HSE06": [1, 0, -1], "charge_transition_levels": [{"transition": "(+1/0)", "above_valence_band_eV": {"HSE06": 0.48, "PBE0": 0.86}, "below_conduction_band_in_HSE06_eV": 5.21}, {"transition": "(0/-1)", "above_valence_band_eV": {"HSE06": 0.84, "PBE0": 1.22, "r2SCAN": 0.19, "r2SCAN_in_the_large_cell": 0.19}, "below_conduction_band_in_HSE06_eV": 4.85}]}, "Li_i": {"stable_charges_in_HSE06": [1, -1], "charge_transition_levels": [{"transition": "(+1/-1)", "above_valence_band_eV": {"HSE06": 5.42, "PBE0": 5.82, "r2SCAN": 4.61, "r2SCAN_in_the_large_cell": 4.6}, "below_conduction_band_in_HSE06_eV": 0.27}], "levels_of_metastable_charges_between": [{"transition": "(+1/0)", "above_valence_band_eV": {"HSE06": 5.43, "PBE0": 5.83, "r2SCAN": 4.58, "r2SCAN_in_the_large_cell": 4.58}, "below_conduction_band_in_HSE06_eV": 0.26}, {"transition": "(0/-1)", "above_valence_band_eV": {"HSE06": 5.41, "PBE0": 5.81, "r2SCAN": 4.65, "r2SCAN_in_the_large_cell": 4.63}, "below_conduction_band_in_HSE06_eV": 0.28}]}}, "states": [{"method": "HSE06", "charge": 1, "stable_for_fermi_levels_eV": [0.0, 0.63], "net_spin_μB": 1, "structure": "One Li lies between the sites, with 5 O at 1.88 to 2.07 Å, 1 Al at 2.41 Å and 2 Hf at 2.76 to 2.84 Å. One Al lies 0.50 Å from a 7-fold site of Hf, with 5 O at 1.82 to 1.94 Å and 1 Li at 2.41 Å. Those two atoms are 2.41 Å apart. Of the host's other atoms, these have drawn apart: Hf–O from 2.05 to 2.74 Å. Its largest moments, in μB, are 0.53 on O and 0.44 on O.", "energy_eV": {"HSE06": 14979.895}, "of_which_Kumagai_Oba_correction_eV": -0.095, "nearest_atoms": ["Li -0.53 -0.18 1.06", "Al 0.53 0.18 -1.06", "O -0.22 0.92 -2.54", "O 1.55 -1.23 -1.78", "O -1.58 -1.59 1.73", "O -1.10 -0.76 -0.85", "O -0.14 1.46 0.16", "O 2.04 1.32 -1.53", "O 1.17 -1.11 0.86", "O -1.05 0.88 2.69", "Hf -2.87 -0.15 2.53", "O 1.76 1.47 1.22", "Hf 0.13 -2.77 2.05", "Hf 0.14 2.47 2.10", "O 0.75 -1.29 3.47"], "next_state_found": {"method": "HSE06", "higher_by_eV": {"HSE06": 0.06}, "net_spin_μB": 1, "structure": "One Li lies between the sites, with 5 O at 1.88 to 2.06 Å, 1 Al at 2.34 Å and 1 Hf at 2.71 Å. One Al lies 0.41 Å from a 7-fold site of Hf, with 6 O at 1.85 to 2.10 Å and 1 Li at 2.34 Å. Those two atoms are 2.34 Å apart. Its largest moments, in μB, are 0.74 on O."}}, {"method": "HSE06", "charge": 0, "stable_for_fermi_levels_eV": [0.63, 5.66], "net_spin_μB": 0, "structure": "One Li lies between the sites, with 5 O at 1.88 to 2.07 Å, 1 Al at 2.37 Å and 1 Hf at 2.72 Å. One Al lies 0.46 Å from a 7-fold site of Hf, with 5 O at 1.81 to 2.01 Å and 1 Li at 2.37 Å. Those two atoms are 2.37 Å apart.", "energy_eV": {"HSE06": 14980.524}, "of_which_Kumagai_Oba_correction_eV": 0, "nearest_atoms": ["Li -0.53 -0.20 1.04", "Al 0.53 0.20 -1.04", "O -0.17 0.87 -2.58", "O -1.52 -1.65 1.72", "O -1.04 -0.83 -0.87", "O 2.05 1.28 -1.50", "O 1.60 -1.26 -1.78", "O 1.20 -1.12 0.84", "O -0.98 0.80 2.68", "O -0.43 1.56 0.10", "Hf -2.81 -0.21 2.52", "Hf 0.24 2.37 2.03", "Hf 0.19 -2.81 2.05", "O 1.90 1.42 1.25", "O 0.82 -1.34 3.46"], "next_state_found": {"method": "HSE06", "higher_by_eV": {"HSE06": 0.48}, "net_spin_μB": 0, "structure": "One Li lies 0.72 Å from a 7-fold site of Hf, with 4 O at 1.83 to 2.26 Å and 1 Al at 2.47 Å. One Al lies between the sites, with 5 O at 1.81 to 1.97 Å and 1 Li at 2.47 Å. Those two atoms are 2.47 Å apart."}}, {"method": "HSE06", "charge": -1, "stable_for_fermi_levels_eV": [5.66, 5.69], "net_spin_μB": 1, "structure": "One Li lies between the sites, with 5 O at 1.85 to 2.07 Å, 1 Al at 2.36 Å and 2 Hf at 2.73 to 2.84 Å. One Al lies 0.43 Å from a 7-fold site of Hf, with 6 O at 1.83 to 2.28 Å and 1 Li at 2.36 Å. Those two atoms are 2.36 Å apart. Its largest moments, in μB, are 0.28 on Hf.", "energy_eV": {"HSE06": 14986.188}, "of_which_Kumagai_Oba_correction_eV": 0.24, "nearest_atoms": ["Li -0.57 -0.17 1.02", "Al 0.57 0.17 -1.02", "O -0.13 0.85 -2.57", "O -1.46 -1.66 1.67", "O -1.02 -0.83 -0.89", "O 2.07 1.28 -1.50", "O 1.63 -1.26 -1.81", "O -0.95 0.79 2.67", "O -0.42 1.56 0.10", "O 1.23 -1.06 0.77", "Hf -2.83 -0.30 2.54", "Hf 0.24 2.36 2.02", "Hf 0.20 -2.81 2.02", "O 1.92 1.45 1.24"], "next_state_found": {"method": "HSE06", "higher_by_eV": {"HSE06": 0.11}, "net_spin_μB": 1, "structure": "One Li lies between the sites, with 5 O at 1.87 to 2.09 Å, 1 Al at 2.35 Å and 1 Hf at 2.70 Å. One Al lies 0.40 Å from a 7-fold site of Hf, with 6 O at 1.84 to 2.19 Å and 1 Li at 2.35 Å. Those two atoms are 2.35 Å apart. Its largest moments, in μB, are 0.25 on Hf."}}, {"method": "HSE06", "charge": -2, "stable_for_fermi_levels_eV": null, "net_spin_μB": 0, "structure": "One Li lies between the sites, with 4 O at 1.79 to 1.97 Å, 1 Al at 2.43 Å and 5 Hf at 2.58 to 2.83 Å. One Al lies 0.42 Å from a 7-fold site of Hf, with 5 O at 1.82 to 2.08 Å and 1 Li at 2.43 Å. Those two atoms are 2.43 Å apart.", "energy_eV": {"HSE06": 14992.367}, "of_which_Kumagai_Oba_correction_eV": 0.688}, {"method": "HSE06", "charge": -3, "stable_for_fermi_levels_eV": null, "net_spin_μB": 1, "structure": "One Li lies between the sites, with 5 O at 1.81 to 2.22 Å and 2 Hf at 2.48 to 2.60 Å. One Al lies on a 7-fold site of Hf, with 6 O at 1.85 to 2.13 Å. Those two atoms are 3.38 Å apart. Its largest moments, in μB, are 0.29 on Hf.", "energy_eV": {"HSE06": 14998.636}, "of_which_Kumagai_Oba_correction_eV": 1.184}, {"method": "HSE06", "charge": -4, "stable_for_fermi_levels_eV": null, "net_spin_μB": 0, "structure": "One Al lies on a 7-fold site of Hf, with 6 O at 1.86 to 2.22 Å and 1 Li at 2.61 Å. One Li lies between the sites, with 4 O at 1.81 to 2.10 Å, 5 Hf at 2.57 to 2.78 Å and 1 Al at 2.61 Å. Those two atoms are 2.61 Å apart.", "energy_eV": {"HSE06": 15004.539}, "of_which_Kumagai_Oba_correction_eV": 1.9}, {"method": "HSE06", "charge": -5, "stable_for_fermi_levels_eV": null, "net_spin_μB": 1, "structure": "One Li lies between the sites, with 4 O at 1.77 to 2.10 Å and 6 Hf at 2.59 to 2.80 Å. One Al lies 0.37 Å from a 7-fold site of Hf, with 5 O at 1.84 to 2.07 Å. Those two atoms are 3.21 Å apart. Its largest moments, in μB, are 0.27 on Hf.", "energy_eV": {"HSE06": 15010.955}, "of_which_Kumagai_Oba_correction_eV": 2.804}, {"method": "HSE06", "charge": -6, "stable_for_fermi_levels_eV": null, "net_spin_μB": 0, "structure": "One Li lies between the sites, with 4 O at 1.76 to 2.12 Å and 6 Hf at 2.60 to 2.78 Å. One Al lies 0.40 Å from a 7-fold site of Hf, with 5 O at 1.83 to 2.09 Å. Those two atoms are 3.18 Å apart.", "energy_eV": {"HSE06": 15017.293}, "of_which_Kumagai_Oba_correction_eV": 3.814}], "search": {"charges_tried": [-6, -5, -4, -3, -2, -1, 0, 1, 2], "r2SCAN_relaxations_in_the_small_cell": 530, "r2SCAN_relaxations_in_the_main_cell": 56, "HSE06_relaxations": 38}, "host_crystal": {"lattice": "relaxed in r²SCAN", "primitive_cell_Å": ["5.1140 0.0000 -0.0063", "0.0000 5.1815 0.0000", "-0.8642 0.0000 5.2243"], "atoms_Å": ["Hf 0.8923 0.2168 1.5230", "Hf 3.3574 4.9648 3.6950", "Hf 3.7896 2.8075 1.0828", "Hf 0.4602 2.3740 4.1351", "O -0.1845 3.8465 2.7241", "O 4.4343 1.3350 2.4938", "O 4.0022 1.2557 5.1060", "O 0.2476 3.9258 0.1120", "O 1.6318 0.8613 3.4243", "O 2.6180 4.3202 1.7937", "O 2.1859 3.4521 4.4058", "O 2.0639 1.7294 0.8121"], "static_permittivity_in_r2SCAN_xx_yy_zz": [19.8, 18.3, 15.0], "supercells": {"small": {"atoms": 96, "nearest_image_Å": 10.6}, "main": {"atoms": 144, "nearest_image_Å": 12.4, "matrix": [[-1, 2, -1], [1, 2, 1], [2, -1, -1]], "k_point": [0.23, -0.23, -0.208]}, "large": {"atoms": 288, "nearest_image_Å": 15.9}}}, "notes_on_the_results": {"notes_with_values_in_HSE06_unless_they_name_another_method": ["Al_Hf–Li_i(-1) has more electrons than such parts usually hold, near the conduction band, so some may be the host's own.", "Al_Hf–Li_i(+2) has a state in which atoms of the host have joined or left their sites to take the further holes, which isn't counted. It would lie under the less positive charges for a Fermi level below 0.66 eV.", "Al_Hf(+1) has a state in which atoms of the host have joined or left their sites to take the further holes, which isn't counted. It would lie under the less positive charges for a Fermi level below 1.15 eV. The state that is given lies 0.98 eV above it.", "Al_Hf(+2) has a state in which atoms of the host have joined or left their sites to take the further holes, which isn't counted. It would lie under the less positive charges for a Fermi level below 0.94 eV.", "Li_i(-1) has more electrons than such parts usually hold, near the conduction band, so some may be the host's own.", "In HSE06 the host traps a hole by itself, 0.10 eV from the band's edge, so a further one that a defect holds no more than 0.05 eV deeper isn't counted."]}, "run_times": ["search of many r²SCAN relaxations, four at a time, in the small cell, 12 runs (96 to 97 atoms): 1,937 to 3,839 s each on 16 vCPUs (AMD EPYC).", "r²SCAN relaxation, in the main cell, 57 runs: 79 to 793 s each on 8 vCPUs (AMD EPYC, Intel Xeon).", "HSE06 band edges, in the primitive cell (12 atoms): 17 s on 32 vCPUs (AMD EPYC).", "r²SCAN band edges, in the primitive cell, 2 runs (12 atoms): 8 to 42 s each on 32 vCPUs (AMD EPYC).", "HSE06 relaxation, in the main cell, 39 runs: 7 to 32 s each on one H100.", "r²SCAN relaxation, in the large cell: 94 s on 32 vCPUs (AMD EPYC).", "r²SCAN relaxation, in the large cell, 4 runs: 7 to 17 s each on one H100.", "PBE0 relaxation, in the main cell, 5 runs: 6 to 16 s each on one H100.", "PBE0 band edges, in the primitive cell (12 atoms): 15 s on 32 vCPUs (AMD EPYC)."]}